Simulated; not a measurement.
{"formula": "KLi4Ag3Cl12", "space_group": "Im-3", "property": "electric field gradients and quadrupole couplings", "method": {"name": "r²SCAN", "program": "dft", "known_error": "In our tests on 74 crystals, none a known magnet or with a U, 83 quadrupole couplings lay typically 10% from the measured ones, but small ones can be far off, and in four salts with nearly degenerate d orbitals Fe's Mössbauer splittings were mostly 1.6 to 3 times too large."}, "notes": ["The gradients are for atoms at rest. Vzz is the tensor's principal value of largest size. A coupling is the size of eQVzz/h, for the isotope's tabulated quadrupole moment Q (Stone, IAEA, INDC(NDS)-0833, 2021).", "The gradients are those of the magnetic state, whose order, uneven filling of the orbitals or slight distortion can give a site a gradient or an asymmetry that the structure's symmetry forbids. Where it makes a site's atoms differ, the largest is given. An NQR line leaves out the hyperfine field of that order, which would split it.", "The remaining notes are on the crystal's structure and ground state.", "Without a U, r²SCAN can turn an insulating oxide or halide with moments into a metal.", "r²SCAN can give a metal moments that are too large, or that the real one lacks, and can choose the wrong order."], "caution": "Some of these results are doubtful; see the notes after them.", "values": {"sites": {"K": {"Vzz_1e21_V_per_m2": 0.0}, "Li": {"Vzz_1e21_V_per_m2": 0.01}, "Ag": {"Vzz_1e21_V_per_m2": -2.18, "asymmetry": 0.72}, "Cl": {"Vzz_1e21_V_per_m2": 17.2, "asymmetry": 0.33, "Vzz_axis": "along ⟨110⟩ (towards a neighbouring Ag)", "isotope": "35Cl", "quadrupole_coupling_size_MHz": 33.9, "highest_NQR_line_MHz": 17.3}}}, "structure": {"cell": {"a": 9.486}, "sites": [["K", "2a", 0, 0, 0], ["Li", "8c", 0.25, 0.25, 0.25], ["Ag", "6b", 0, 0.5, 0.5], ["Cl", "24g", 0, 0.175, 0.3149]], "relaxed_in": "r²SCAN", "starting_structure": "a calculated one from the Alexandria database"}, "ground_state": {"method": "r²SCAN", "program": "dft", "energy_above_hull_meV_per_atom": 20, "magnetic_order": "ferromagnetic", "kind_of_order_is_decided_in_this_method": false}, "notes_on_the_results": {"notes": ["By Löwdin's projections, Cl's p orbital along the axis of Vzz holds 1.67 electrons, and the two across it 1.95 each on average. These counts move charge from anions to cations, so they compare only between sites with like neighbours, and to about 0.03 electron. In our tests such counts followed large changes of a gradient, but not always those of about 10%.", "At Li and Ag, a coarser mesh of k-points may change the gradient by up to a quarter, or by 0.04 × 10²¹ V/m² where it is small.", "At Li the asymmetry comes out as 0.00, and 7Li's coupling and highest NQR line as 0.014 and 0.007 MHz. Only Vzz is given as a value, and it shows only that the gradient is near zero, since in a metal so small a one may be mostly the k-mesh's noise.", "The remaining notes are on the crystal's structure and ground state.", "The magnetic order is undecided, since the lowest states are too close to rank with confidence.", "The ground state's Fermi level lies less than 0.1 eV above a gap of about 0.8 eV, with 2 electrons between them for every 20 atoms, and less than 0.1 eV below a gap of about 0.4 eV, with 1 hole between them for every 20 atoms."]}, "run_times": {"this_property": ["r²SCAN single point with electric field gradients, 2 runs (20 atoms, spin-polarised): 25 s (6×6×6 k-mesh) and 67 s (8×8×8 k-mesh) on 16 vCPUs (Intel Xeon).", "r²SCAN single point (20 atoms, 6×6×6 k-mesh, spin-polarised): 29 s on 16 vCPUs (Intel Xeon).", "Together these used 32 vCPU-minutes."]}}